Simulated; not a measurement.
{"step": "CHC(C)O* → CCO* + CH*", "covered_by": "O*, 18 in the cell, or 16.9 a nm²", "face": "Rh(211)", "about": "Part of a network of reactions for the thermal atomic layer deposition of Rh on itself. The slab was cut from the crystal at rev-vdW-DF2's lattice (a = 3.811 Å), and is 8.4 Å thick, with its lowest 50% of atoms held. It has (111) terraces three atoms wide, between (100) steps. In rev-vdW-DF2's tests of this slab with Cl, CO and an adatom, a finer k-mesh than the energies' moved an energy of adsorption by up to 0.02 eV (1.3%), a wider cell (where the site was the same) by 0.006 eV (0.4%), and more held layers by 0.03 eV (1.7%), where the percentages are of those energies' mean size. The clean slab has no moment in rev-vdW-DF2, but r²SCAN+rVV10 has a magnetic state that is 2 meV an atom lower, which isn't used.", "method": "Plane-wave PAW DFT in our DFT code. rev-vdW-DF2 made the structures and vibrations, from starts that learned potentials proposed, and r²SCAN+rVV10, optB88-vdW and RPBE are single points on those structures. optB88-vdW is close kin to rev-vdW-DF2, so their agreement shows little. RPBE has no dispersion, so it binds large fragments too weakly, to the slab and to each other. A star marks what is adsorbed. Energies are electronic, with no zero-point energy unless they say so. PET-MAD ran with D3 dispersion. The slab is Rh72, with its lowest 36 atoms held, in a cell of 1.07 nm² by 25 Å, with a dipole correction. Its k-mesh is 2×2 shifted for structures and 3×3 for energies, which are extrapolated from a Gaussian smearing of 0.2 eV. Each energy had a search for lower electronic states. rev-vdW-DF2's also tested for a magnet, and the other methods have spin only where it found one. In a bond or a structure the slab's atoms are marked (s) and the layer's (l), and z is from the slab's highest atom under the layer alone. Atoms count as bonded within 1.22 times the sum of their covalent radii plus 0.1 Å, and hollows of different stacking aren't told apart. Wavenumbers are with the slab held still, so by the reduced mass the stretch of a bond to one of its atoms is too low, by up to about half where that atom is much the lighter. The layer is held still too, so the stretch of a heavy atom's bond to one of its light atoms can be several times too low. The layer's copies are spectators, and whatever the equation names is added to them. Every structure has that same count, which stay whole on the slab but are arranged anew, and its energy is taken against the layer alone, as its own search arranged it, which needn't be the lowest way. What is added can squeeze the spectators into the rest of a small cell, which can cost more than on a wide face at this coverage. Only a metal atom that is added, bare or in a complex, may bond to spectators, and not if one of its ligands is their like. Any other bond to one counts as another species, and so as another step. Whether such a layer would form, or last at a process's temperature, isn't tested here. Each reactant and product is at its lowest found, in a cell of its own with the whole layer.", "the_layer_alone_in_rev-vdW-DF2": {"copies_by_their_bonds": {"O to 4 Rh": 6, "O to 3 Rh": 6, "O to 2 Rh": 6}, "copies_under_a_slab_atom": 5, "it_rebuilds_the_face": "It moves atoms of the slab by up to about 1.6 Å."}, "search": "The learned potential PET-MAD began 18 scans and 40 guesses with the bonds half made, tried tops in 112 further arrangements of the spectators, and refined the lowest. DFT tried 4 of its lowest paths, and a lower one may exist. Moves between sites, of the spectators too, are taken to be faster than the step.", "known_errors": ["Against 15 barriers of small molecules on Ru, Rh, Ir and NiAl, derived from measurements (three are those of functionals that match molecular beams, one of them RPBE), the mean absolute error was 0.41 eV (46% of the mean size) in rev-vdW-DF2, 0.50 (55%) in r²SCAN+rVV10, 0.35 (39%) in optB88-vdW and 0.16 (18%) in RPBE. On average rev-vdW-DF2 put the 7 from the gas 0.56 eV (77%) too low, the 5 splittings on the surface 0.29 eV (31%) too low and the 3 recombinations 0.28 eV (22%) too high. In rev-vdW-DF2, 29 differences between them of over 0.2 eV (0.87 on average) were 58% off, and 86% had the right sign. So rev-vdW-DF2 missed our pass mark (0.2 eV and 25%, with differences under 50% off and 85% right in sign). RPBE met it. Trends between faces are barely tested. No measured case had a halogen, a precursor or a large ligand, or was on Mo or a silicide.", "That check is of clean faces. Among spectators only two values were checked, water's binding among O on Ru and CO's barrier to burning among O on Rh (with 0.44 of a layer, against the measured 0.5), and the mean absolute error was 0.18 eV (20% of the mean size) in rev-vdW-DF2, 0.33 (37%) in r²SCAN+rVV10, 0.18 (21%) in optB88-vdW and 0.27 (30%) in RPBE. These are too few for a pass.", "A lower arrangement may exist. A fragment that is no step's reactant has seldom had such a start.", "Of 161 random states and tops on covered faces, a search twice as long from another seed found one lower by over 0.1 eV for 29 (18%), by 1.12 eV at most, and only a higher one for 25. It found one for 1 of the 2 that had none.", "In 14 random cases with no spin in the narrower cells, VASP's r²SCAN+rVV10 gave the saddles' heights over their two ends within 0.008 eV of this program's on average (1.0% of their mean size), and 0.04 eV at worst."], "outcome": "The top is a saddle that was converged on DFT's forces, with a negative curvature along its mode. DFT relaxations from its two sides gave the structures before and after it. Those could stop at 0.05 eV/Å, so either may be a shelf and no true minimum.", "top_above_the_reactants_eV": {"covered": {"rev-vdW-DF2": 0.89, "r²SCAN+rVV10": 0.87, "optB88-vdW": 0.72, "RPBE": 1.02, "range": "0.30 eV, 34% of their mean size (0.17 eV without RPBE)"}, "clean": {"rev-vdW-DF2": 0.91, "r²SCAN+rVV10": 0.96, "optB88-vdW": 1.03, "RPBE": 1.11}}, "top_above_the_products_eV": {"covered": {"rev-vdW-DF2": 1.47, "r²SCAN+rVV10": 1.7, "optB88-vdW": 1.23, "RPBE": 1.62, "range": "0.47 eV, 31% of their mean size (0.47 eV without RPBE)"}, "clean": {"rev-vdW-DF2": 1.36, "r²SCAN+rVV10": 1.51, "optB88-vdW": 1.35, "RPBE": 1.39}}, "reaction_energy_eV": {"covered": {"rev-vdW-DF2": -0.59, "r²SCAN+rVV10": -0.83, "optB88-vdW": -0.5, "RPBE": -0.6, "range": "0.33 eV, 52% of their mean size (0.33 eV without RPBE)", "signs": "agree"}, "clean": {"rev-vdW-DF2": -0.44, "r²SCAN+rVV10": -0.55, "optB88-vdW": -0.31, "RPBE": -0.28}}, "rise_of_the_top_from_the_clean_face_eV": {"r²SCAN+rVV10": 1.79, "optB88-vdW": 1.67, "RPBE": 2.67, "signs": "agree"}, "rates": {"about": "By transition-state theory, at kT/h over the highest in free energy of the top and the two sides, with no tunnelling, diffusion or count of equivalent paths. Where two fragments meet, a constant is per site, and is to be multiplied by both coverages. The adsorbate's atoms vibrate harmonically on a rigid slab, with imaginary modes and those under 50 cm⁻¹ raised to that, which understates the entropy of what is loosely bound. They leave out the layer's own vibrations and the entropy of its arrangements.", "°C": [200, 300, 400], "forward": {"rev-vdW-DF2_zero_point_change_to_the_top_eV": -0.09, "rev-vdW-DF2_prefactor_over_the_top_at_300_°C_per_s": "3.5e+13", "log10_rate_constant_per_s": {"rev-vdW-DF2": [5.0, 6.6, 7.7], "r²SCAN+rVV10": [5.2, 6.7, 7.8], "optB88-vdW": [6.7, 8.0, 8.9], "RPBE": [3.5, 5.4, 6.7], "range": [3.2, 2.6, 2.2], "range_without_RPBE": [1.7, 1.4, 1.2]}}, "backward": {"rev-vdW-DF2_zero_point_change_to_the_top_eV": -0.04, "rev-vdW-DF2_prefactor_over_the_top_at_300_°C_per_s": "1.2e+12", "log10_rate_constant_per_s": {"rev-vdW-DF2": [-3.2, -0.5, 1.4], "r²SCAN+rVV10": [-5.6, -2.5, -0.3], "optB88-vdW": [-0.6, 1.6, 3.2], "RPBE": [-4.8, -1.8, 0.3], "range": [5.0, 4.1, 3.5], "range_without_RPBE": [5.0, 4.1, 3.5]}}}, "in_rev-vdW-DF2": {"apart": {"CHC(C)O*": "C to 3 Rh; C to 1 Rh; C to 2 Rh; O to 1 Rh", "CH*": "C to 3 Rh", "CCO*": "C to 3 Rh"}, "along_the_path": {"before": {"eV_against_the_top_on_the_structures_mesh": -0.71, "parting_C2–C3_Å": 1.48, "bonded": "C to 3 Rh; C to 2 Rh"}, "top": {"eV_against_the_top_on_the_structures_mesh": 0.0, "parting_C2–C3_Å": 1.95, "bonded": "C to 3 Rh; C to 1 Rh; C to 2 Rh"}, "after": {"eV_against_the_top_on_the_structures_mesh": -0.17, "parting_C2–C3_Å": 2.47, "bonded": "C to 3 Rh; C to 1 Rh; C to 2 Rh"}}, "at_the_top": {"bonds_to_the_slab_Å": {"C1–Rh(s)": [1.98, 1.98, 2.0], "C2–Rh(s)": [2.19], "C3–Rh(s)": [1.85, 1.91]}, "own_bonds_Å": {"C1–C2": 1.47, "C3–H4": 1.1, "C2–O5": 1.2}, "bader_charge_e": -0.46, "bader_charges_e": {"C1": -0.3, "C2": 0.93, "C3": -0.25, "H4": 0.14, "O5": -0.98}, "work_function_eV": {"the_layer_alone": 6.99, "with_it": 6.45}, "moment_of_the_cell_μB": 1.69, "wavenumbers_cm-1": "349i 103 226 284 340 455 517 559 591 682 755 820 996 1661 3006", "to_the_nearest_spectators_Å": ["C1–O(l) 2.62", "C1–O(l) 2.71", "C1–O(l) 2.97"], "structure_Å": "C1 0.00 0.00 -1.42; C2 -0.44 0.13 -0.03; C3 -0.77 -1.63 0.74; H4 -0.31 -1.70 1.73; O5 -0.16 0.96 0.80; Rh(s) 0.90 -1.18 -2.74; Rh(s) -1.07 0.57 -2.99; Rh(s) 1.28 1.35 -2.14; Rh(s) -2.35 -0.93 0.07; Rh(s) -0.50 -2.61 -0.88; O(l) -1.76 1.92 -1.71; O(l) 2.32 1.02 -0.45; O(l) 2.24 -1.95 -1.38"}}, "notes": ["The top's structure and vibrations were found without spin. Its single point has spin, which lowers it by 0.02 eV in rev-vdW-DF2."], "doubts": ["Some of these results are doubtful; see the notes after them."], "notes_on_the_results": {"doubts": ["CHC(C)O*, with the layer, moves an atom of the slab by about 1.74 Å, so it doesn't simply lie on the face as that was cut.", "In rev-vdW-DF2 1 of 5 starts of CHC(C)O* didn't stay as they were. The lowest of those moved an atom of the surface by 2.3 Å, 0.16 eV above the given state.", "CH*, with the layer, moves an atom of the slab by about 1.38 Å, so it doesn't simply lie on the face as that was cut.", "In rev-vdW-DF2 1 of 3 starts of CH* didn't stay as they were. The lowest of those moved an atom of the surface by 2.3 Å, 0.78 eV below the given state, which may be short-lived.", "CCO*, with the layer, moves an atom of the slab by about 1.23 Å, so it doesn't simply lie on the face as that was cut.", "The top, with the layer, moves an atom of the slab by about 2.09 Å, so it doesn't simply lie on the face as that was cut.", "The top has a moment, but r²SCAN+rVV10 would make the whole slab a magnet. So that method ran without spin, and its energy includes rev-vdW-DF2's change with spin, of -0.05 eV.", "The layer itself may not last. In rev-vdW-DF2 a structure of it in which one of the slab's atoms left its site lay 0.18 eV lower, and was set aside."]}, "run_times": ["a search for a fragment's layers with the learned potential PET-MAD (97 atoms): 5,657 s on 16 vCPUs (AMD EPYC).", "anneals by molecular dynamics, and relaxations with a learned potential, and not DFT (90 atoms): 47 s on one shared H100.", "relaxations with a learned potential, and not DFT (90 atoms): 2 s on one shared H100.", "rev-vdW-DF2 relaxation of a slab in our DFT code, 5 runs (90 atoms): 119 to 613 s each on 16 vCPUs (AMD EPYC, Intel Xeon).", "rev-vdW-DF2 single point on a slab in our DFT code, with a search for lower electronic states, 4 runs (90 to 95 atoms): 31 to 2,007 s each on 16 vCPUs (AMD EPYC, Intel Xeon).", "a search for a fragment's poses with the learned potential PET-MAD (77 atoms): 440 s on 16 vCPUs (AMD EPYC).", "a search for a step's saddles with the learned potential PET-MAD, 2 runs (77 to 95 atoms): 986 to 2,137 s each on 16 vCPUs (AMD EPYC, Intel Xeon).", "a search for a fragment's poses among spectators with the learned potential PET-MAD (95 atoms): 1,688 s on 16 vCPUs (Intel Xeon).", "rev-vdW-DF2 search for a saddle and its ends in our DFT code, with the learned potential PET-MAD choosing the steps (95 atoms): 1,344 s on 16 vCPUs (AMD EPYC).", "r²SCAN+rVV10 single point on a slab in our DFT code, with a search for lower electronic states, 2 runs (90 to 95 atoms): 353 to 362 s each on 16 vCPUs (AMD EPYC).", "optB88-vdW single point on a slab in our DFT code, with a search for lower electronic states, 2 runs (90 to 95 atoms): 74 to 1,380 s each on 16 vCPUs (AMD EPYC, Intel Xeon).", "RPBE single point on a slab in our DFT code, with a search for lower electronic states, 2 runs (90 to 95 atoms): 51 to 1,320 s each on 16 vCPUs (AMD EPYC, Intel Xeon).", "rev-vdW-DF2 force constants of an adsorbate by finite differences in our DFT code (95 atoms): 536 s on 16 vCPUs (AMD EPYC)."]}